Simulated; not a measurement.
{"step": "Ti(HBr)NBr2* → TiNBr2* + HBr*", "face": "TiN(100)", "about": "Part of a network of reactions for the thermal atomic layer deposition of TiN on itself. The slab was cut from the crystal at rev-vdW-DF2's lattice (a = 4.230 Å), and is 6.4 Å thick, with its lowest 50% of atoms held and N and Ti outermost. In rev-vdW-DF2 it had the lowest surface energy of 6 endings with the film's own formula, of 6 low-index faces that aren't polar, each in its smallest cell. In rev-vdW-DF2's tests of this slab with Cl, CO and an adatom, a finer k-mesh than the energies' moved an energy of adsorption by up to 0.03 eV (1.4%), a wider cell (where the site was the same) by 0.010 eV (0.5%), and more held layers by 0.12 eV (6.2%), where the percentages are of those energies' mean size. Its low work function can bring the program's warning of density in the vacuum, but 7.5 Å more vacuum moved the energies of NH₃, NH₂ and Br by under 0.001 eV (0.1% of their binding). Vibrations are taken on a rigid slab, so by the reduced mass the stretch of a bond to one of its N, other than H's, can be a quarter or more too low.", "method": "Plane-wave PAW DFT in our DFT code. rev-vdW-DF2 made the structures and vibrations, from starts that learned potentials proposed, and r²SCAN+rVV10, optB88-vdW and RPBE are single points on those structures. optB88-vdW is close kin to rev-vdW-DF2, so their agreement shows little, and RPBE has no dispersion, so it binds large fragments too weakly. A star marks what is adsorbed. Each fragment is alone in its cell on a clean face, where a film that grows is crowded and rough. Energies are electronic, with no zero-point energy unless they say so. The slab is Ti48N48, with its lowest 48 atoms held, in a cell of 1.07 nm² by 25 Å, with a dipole correction. Its k-mesh is 2×2 shifted for structures and 3×3 for energies, which are extrapolated from a Gaussian smearing of 0.2 eV. Each energy had a search for lower electronic states. rev-vdW-DF2's also tested for a magnet, and the other methods have spin only where it found one. Wavenumbers are with the slab held still, so by the reduced mass the stretch of a bond to one of its atoms is too low, by up to about half where that atom is much the lighter. Reactants and products are each at their lowest found, and apart, from runs that aren't among those timed here. Atoms count as bonded within 1.22 times the sum of their covalent radii plus 0.1 Å, and hollows of different stacking aren't told apart.", "search": "The learned potential PET-MAD began 18 scans and 40 guesses with the bonds half made, and refined the lowest, which it also tried at 24 other places. Another learned potential climbed from 32 copies of the lowest tops. DFT tried 2 of the lowest paths, and a lower one may exist. Moves between sites and conformers are taken to be faster than the step. One calculator jumped between all these structures, which is the likely cause of any warning on its trajectory's energy.", "known_errors": ["Against 15 barriers of small molecules on Ru, Rh, Ir and NiAl, derived from measurements (three are those of functionals that match molecular beams, one of them RPBE), the mean absolute error was 0.41 eV (46% of the mean size) in rev-vdW-DF2, 0.50 (55%) in r²SCAN+rVV10, 0.35 (39%) in optB88-vdW and 0.16 (18%) in RPBE. On average rev-vdW-DF2 put the 7 from the gas 0.56 eV (77%) too low, the 5 splittings on the surface 0.29 eV (31%) too low and the 3 recombinations 0.28 eV (22%) too high. In rev-vdW-DF2, 29 differences between them of over 0.2 eV (0.87 on average) were 58% off, and 86% had the right sign. So rev-vdW-DF2 missed our pass mark (0.2 eV and 25%, with differences under 50% off and 85% right in sign). RPBE met it. Trends between faces are barely tested. No measured case had a halogen, a precursor or a large ligand, or was on Mo or a silicide.", "In all 26 whole reactions that were checked against tabulated enthalpies (of metal halides, carbonyls and RuO₄), all four methods put the way from the gaseous precursor to the film too far uphill, by a mean 1.6 to 1.9 eV a molecule (47% to 57% of the mean size). Their spread doesn't show this error, and how it's shared among the steps is unknown.", "A random 162 steps were searched again on PET-MAD alone, about three times as hard and from another seed. In rev-vdW-DF2 its top was over 0.1 eV lower (about 14% of a typical barrier) in 24, and that much higher in 11. Only 10 of the lower ones were converged saddles that lead to the products, and those were at most 0.5 eV lower.", "As a test of the program alone, VASP made r²SCAN+rVV10 single points on the same structures for 1099 steps of smaller fragments without spin. Its barriers differed from our DFT code's by a mean 0.004 eV (0.6% of their mean size), and by at most 0.03."], "outcome": "The top is a saddle that was converged on DFT's forces, with a negative curvature along its mode. DFT relaxations from its two sides gave the structures before and after it. Those could stop at 0.05 eV/Å, so either may be a shelf and no true minimum. The Ti–Br distance is already 3.21 Å in the minimum before this saddle, as such a bond is stretched in the reactant too.", "top_above_the_reactants_eV": {"rev-vdW-DF2": 0.04, "r²SCAN+rVV10": 0.05, "optB88-vdW": 0.03, "RPBE": -0.05, "range": "0.10 eV, of values near zero (0.02 eV without RPBE)"}, "rates": {"about": "By transition-state theory, at kT/h over the highest in free energy of the top and the two sides, with no tunnelling, diffusion or count of equivalent paths. Where two fragments meet, a constant is per site, and is to be multiplied by both coverages. The adsorbate's atoms vibrate harmonically on a rigid slab, with imaginary modes and those under 50 cm⁻¹ raised to that, which understates the entropy of what is loosely bound.", "°C": [200, 300, 400], "forward": {"rev-vdW-DF2_zero_point_change_to_the_top_eV": 0.01, "rev-vdW-DF2_prefactor_over_the_top_at_300_°C_per_s": "2.6e+12", "log10_rate_constant_per_s": {"rev-vdW-DF2": [11.9, 12.0, 12.1], "r²SCAN+rVV10": [11.8, 11.9, 12.0], "optB88-vdW": [12.1, 12.1, 12.2], "RPBE": [12.8, 12.8, 12.7], "range": [1.0, 0.9, 0.7], "range_without_RPBE": [0.3, 0.2, 0.2]}}}, "in_rev-vdW-DF2": {"apart": {"Ti(HBr)NBr2*": "Ti to 1 N and 4 Ti; Br to 1 Ti (×3); N to 1 Ti", "TiNBr2*": "Ti to 1 N and 4 Ti; Br to 1 Ti (×2); N to 1 Ti"}, "along_the_path": {"before": {"eV_against_the_top_on_the_structures_mesh": -0.03, "parting_Ti1–Br2_Å": 3.21, "bonded": "Ti to 1 N and 4 Ti; Br to 1 Ti (×3); N to 1 Ti"}, "top": {"eV_against_the_top_on_the_structures_mesh": 0.0, "parting_Ti1–Br2_Å": 3.79, "bonded": "Ti to 1 N and 4 Ti; Br to 1 Ti (×2); N to 1 Ti"}, "after": {"eV_against_the_top_on_the_structures_mesh": -0.16, "parting_Ti1–Br2_Å": 4.89, "bonded": "Ti to 1 N and 4 Ti; Br to 1 Ti (×3); N to 1 Ti"}}, "at_the_top": {"bonds_to_the_slab_Å": {"Ti1–N(s)": [2.0], "Ti1–Ti(s)": [2.75, 3.1, 3.11, 3.36], "Br4–Ti(s)": [2.79], "Br5–Ti(s)": [2.85], "N6–Ti(s)": [1.9]}, "own_bonds_Å": {"Br2–H3": 1.5, "Ti1–Br4": 2.5, "Ti1–Br5": 2.56, "Ti1–N6": 1.71}, "bader_charge_e": -0.79, "bader_charges_e": {"Ti1": 1.65, "Br2": -0.29, "H3": 0.2, "Br4": -0.63, "Br5": -0.59, "N6": -1.13}, "work_function_eV": {"clean": 3.17, "with_it": 4.17}, "d_band_centre_of_the_bonded_atoms_when_clean_eV": 0.79, "largest_move_of_a_slab_atom_Å": 0.3, "wavenumbers_cm-1": "25i 44 52 53 70 86 96 114 152 193 245 312 324 464 505 564 851 1855", "structure_Å": "Ti1 0.00 0.00 2.11; Br2 3.36 1.54 2.92; H3 2.00 2.16 3.00; Br4 1.02 -2.20 2.73; Br5 -0.08 2.47 2.77; N6 -1.67 -0.35 2.02; Ti(s) -0.12 2.22 -0.07; Ti(s) -1.88 -0.38 0.13; Ti(s) 0.75 -2.09 -0.05; Ti(s) 2.46 0.50 -0.12; N(s) 0.31 0.06 0.14"}}, "notes": ["HBr* has no energy, as it relaxed to Br* + H*.", "In RPBE the top lies below the reactants or the products, so the barrier is only the rise to the higher of those."], "doubts": ["Some of these results are doubtful; see the notes after them."], "notes_on_the_results": {"doubts": ["Ti(HBr)NBr2* is 0.24 eV higher in rev-vdW-DF2 in the lowest pose found with no bond past the usual limit.", "No minimum was found for HBr on this face, so the barrier leaves out the products. With HBr as a gas they lie 0.48 eV above the reactants in rev-vdW-DF2, and 0.44 eV above this top, so freeing it takes at least that much more."]}, "run_times": ["a search for a fragment's poses with the learned potential PET-MAD (102 atoms): 468 s on 16 vCPUs (Intel Xeon).", "a search for a step's saddles with the learned potential PET-MAD (102 atoms): 969 s on 16 vCPUs (AMD EPYC).", "rev-vdW-DF2 search for a saddle and its ends in our DFT code, with the learned potential PET-MAD choosing the steps, 4 runs (102 atoms): 170 to 516 s each on 16 vCPUs (AMD EPYC, Intel Xeon).", "rev-vdW-DF2 relaxation of a slab in our DFT code (96 atoms): 72 s on 16 vCPUs (Intel Xeon).", "rev-vdW-DF2 single point on a slab in our DFT code, with a search for lower electronic states, 3 runs (96 to 102 atoms): 53 to 1,528 s each on 16 vCPUs (AMD EPYC, Intel Xeon).", "r²SCAN+rVV10 single point on a slab in our DFT code, with a search for lower electronic states, 2 runs (96 to 102 atoms): 141 to 483 s each on 16 vCPUs (AMD EPYC, Intel Xeon).", "optB88-vdW single point on a slab in our DFT code, with a search for lower electronic states, 2 runs (96 to 102 atoms): 53 to 159 s each on 16 vCPUs (AMD EPYC, Intel Xeon).", "RPBE single point on a slab in our DFT code, with a search for lower electronic states, 2 runs (96 to 102 atoms): 61 to 125 s each on 16 vCPUs (Intel Xeon).", "searches for saddles and their ends with a learned potential, and not DFT (102 atoms): 36 s on one shared H100.", "rev-vdW-DF2 force constants of an adsorbate by finite differences in our DFT code (102 atoms): 589 s on 16 vCPUs (AMD EPYC)."]}